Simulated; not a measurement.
{"material": "ZrSi on β-Ga₂O₃(001)", "family": "contacts to zinc oxide and gallium oxide", "design": {"semiconductor": "beta-Ga2O3", "face": "(001)", "contact": "ZrSi"}, "name": "ZrSi on β-Ga₂O₃(001)", "semiconductor": "beta-Ga2O3", "semiconductor_face": "(001)", "contact": "ZrSi", "contact_structure": "FeB type", "contact_space_group": "Pnma", "spin": "none, so any magnetic order is left out", "terminating_element": null, "segregated_element": null, "method": "Periodic cells of alternating semiconductor and contact, each with two interfaces and its own orientation of the contact, which takes the strain. The learned potential PET-MAD chose each cell's endings and arrangement. The DFT code then relaxed all but the semiconductor's middle in r²SCAN (PAW, 480 eV). A barrier joins r²SCAN's Fermi level to the bulk's HSE06 band edges through the electrostatic potential in that middle. It and the interface energy are means of the cell's two interfaces. The interface energy is against the bulk semiconductor and the strained contact, whose strain energy is the learned potential's, at the chemical potentials given, which are in the middle of any range that is left free, and against the pure element for any added atoms. That with no reservoir has each cell at the potentials that favour it least, of those that the two crystals allow. A relaxation has settled once its forces are under 0.12 eV/Å and the next step promises under 0.03 eV, or once they are under 0.35 eV/Å and two steps have gained under 0.03 eV.", "check_against_measurements": {"summary": "This method failed its comparison with measurements on such contacts. Against published electron barriers of 28 contacts on ZnO and β-Ga₂O₃, it was 0.57 eV off (root mean square), and 0.28 eV too low on average. The difference between two contacts was 0.75 eV off, which is worse than the 0.25 eV of predicting none, as it makes barriers vary with the metal far more than measured ones do. Compounds and interface energies are unchecked. That comparison came before the search was made to favour stoichiometric faces, and a rerun of most of its cases was still worse than predicting none. The calculated gaps of ZnO and β-Ga₂O₃ are only 2.50 and 4.19 eV, against a measured 3.35 (as quoted in Allen's thesis, University of Canterbury, 2008) and 4.88 (as quoted by Mock et al., Physical Review B 96, 245205, 2017), so hole barriers are probably too low. So these values are this method's, and aren't known to be a real contact's.", "properties": {}}, "notes": ["every interface is clean and at 0 K; the search lets the outer 3 to 4 Å of each crystal mix, which for a reactive metal can take up most or all of the contact, as that may be only 11 Å thick", "the search is short and can miss the lowest arrangement, and the barriers have no image lowering or band bending", "the k-mesh is shifted to leave out the zone's centre, so states at a band's very edge aren't sampled; a negative barrier means that the Fermi level lies in the band, and its size is rough", "in choosing the cells, any more or less O than a stoichiometric face has was priced at whichever end of the semiconductor's range of chemical potentials favours it least"], "caution": "Some of these results are doubtful; see the notes after them.", "electron_barrier_eV": -0.13, "hole_barrier_eV": 4.31, "hse06_band_gap_eV": 4.19, "interface_energy_J_per_m2": -1.54, "interface_energy_with_no_reservoir_J_per_m2": 1.18, "values_are": "means over the cells", "cells_without_a_result": 0, "barrier_standard_error_eV": 0.27, "barrier_standard_error_is": "from the 0.27 eV by which such a contact's cells usually scatter", "chemical_potentials_against_the_elements_eV": {"Ga": -2.61, "O": -1.74, "Zr": -0.99, "Si": -0.99}, "cells": [{"contact_face": "(100)", "contact_strains_percent": [-0.9, -6.8], "area_angstrom2": 74.5, "formula": "Ga64O106Si24Zr32", "electron_barrier_eV": -0.13, "hole_barrier_eV": 4.31, "interface_energy_J_per_m2": -1.54, "k_mesh": [4, 2, 1], "largest_force_eV_per_angstrom": 0.086, "relaxation_settled": true, "thickest_mixed_layer_angstrom": 0.0, "contact_atoms": 56, "contact_atoms_over_3.6_angstrom_from_the_semiconductors": 26, "structure_from_the_learned_potential": {"lattice_angstrom": [[-1.519, 6.128, 0.0], [-12.153, 0.0, 0.0], [-1.007, -2.635, 36.93]], "species": ["Si", "Si", "Si", "Si", "Si", "Si", "Si", "Si", "Zr", "Zr", "Zr", "Zr", "Zr", "O", "Zr", "Zr", "Zr", "O", "O", "O", "O", "O", "O", "O", "O", "Ga", "Ga", "O", "O", "O", "Ga", "Ga", "O", "Ga", "Ga", "Ga", "Ga", "O", "O", "O", "O", "O", "O", "O", "O", "Ga", "Ga", "Ga", "Ga", "O", "O", "O", "O", "Ga", "Ga", "Ga", "Ga", "O", "O", "O", "O", "O", "O", "O", "O", "Ga", "Ga", "Ga", "Ga", "O", "O", "O", "O", "Ga", "Ga", "Ga", "Ga", "O", "O", "O", "O", "O", "O", "O", "O", "Ga", "Ga", "Ga", "Ga", "O", "O", "O", "O", "Ga", "Ga", "Ga", "Ga", "O", "O", "O", "O", "O", "O", "O", "O", "Ga", "Ga", "Ga", "Ga", "O", "O", "O", "O", "Ga", "Ga", "Ga", "Ga", "O", "O", "O", "O", "O", "O", "O", "O", "Ga", "Ga", "Ga", "Ga", "O", "O", "O", "O", "Ga", "Ga", "Ga", "Ga", "O", "O", "O", "O", "O", "O", "O", "O", "Ga", "Ga", "Ga", "Ga", "O", "O", "O", "O", "Ga", "Ga", "Ga", "Ga", "O", "O", "O", "O", "O", "O", "O", "O", "Ga", "Ga", "Ga", "Ga", "O", "Ga", "Ga", "O", "O", "O", "Ga", "Ga", "O", "O", "O", "O", "O", "O", "O", "O", "Zr", "Zr", "Zr", "O", "Zr", "Zr", "Zr", "Zr", "Zr", "Si", "Si", "Si", "Si", "Si", "Si", "Si", "Si", "Zr", "Zr", "Zr", "Zr", "Zr", "Zr", "Zr", "Zr", "Si", "Si", "Si", "Si", "Si", "Si", "Si", "Si", "Zr", "Zr", "Zr", "Zr", "Zr", "Zr", "Zr", "Zr"], "cartesian_positions_angstrom": [[-4.457, 0.226, -15.177], [-11.304, 3.261, -15.083], [-2.484, 4.747, -15.07], [-7.881, 1.746, -15.034], [-1.349, 2.663, -14.646], [-4.802, 4.275, -14.629], [-10.165, 1.208, -14.517], [-8.205, 5.888, -14.484], [-2.248, 0.479, -13.603], [-9.113, 3.615, -13.488], [-12.525, 5.069, -13.28], [-5.866, 2.279, -13.239], [-3.042, 3.314, -12.686], [-3.965, 1.402, -12.593], [-6.345, 5.371, -12.555], [-8.47, 0.417, -12.529], [-11.869, 1.963, -12.434], [-7.482, 3.569, -11.995], [-10.684, 3.925, -11.948], [-4.9, 3.781, -11.726], [-1.245, 3.747, -11.733], [-10.864, 0.326, -11.39], [-1.55, 0.194, -10.957], [-7.72, 0.07, -10.624], [-6.177, 5.986, -10.588], [-7.582, 3.304, -10.146], [-10.562, 3.476, -10.144], [-12.035, 2.29, -10.081], [-3.057, 2.336, -10.069], [-9.138, 2.329, -10.024], [-4.642, 3.27, -9.965], [-1.466, 3.234, -9.947], [-6.129, 2.226, -9.855], [-12.19, 0.334, -9.769], [-3.017, 0.368, -9.702], [-6.107, 0.35, -9.47], [-9.043, 0.527, -9.324], [-1.481, 4.71, -8.896], [-10.696, 4.718, -8.836], [-7.677, 4.609, -8.83], [-4.522, 4.683, -8.819], [-10.643, 0.625, -8.253], [-1.51, 0.624, -8.252], [-4.568, 0.605, -8.128], [-7.581, 0.609, -8.048], [-3.046, 4.889, -7.417], [-12.167, 4.851, -7.414], [-6.055, 4.89, -7.387], [-9.111, 4.814, -7.368], [-12.183, 2.914, -7.267], [-3.026, 2.937, -7.246], [-9.134, 2.893, -7.208], [-6.052, 2.964, -7.165], [-1.535, 1.904, -6.845], [-10.671, 1.932, -6.839], [-4.541, 1.945, -6.81], [-7.573, 2.0, -6.767], [-1.519, 5.222, -6.297], [-10.651, 5.183, -6.287], [-7.594, 5.178, -6.275], [-4.536, 5.24, -6.268], [-10.642, 1.486, -5.081], [-7.596, 1.48, -5.043], [-4.555, 1.489, -5.059], [-1.519, 1.492, -5.079], [-1.519, 4.751, -4.484], [-10.634, 4.751, -4.484], [-7.596, 4.751, -4.484], [-4.557, 4.751, -4.484], [-12.153, 3.757, -4.196], [-9.115, 3.757, -4.196], [-6.076, 3.757, -4.196], [-3.038, 3.757, -4.196], [-12.153, 1.848, -3.866], [-9.115, 1.848, -3.866], [-6.076, 1.848, -3.866], [-3.038, 1.848, -3.866], [-1.519, 6.085, -3.178], [-10.634, 6.085, -3.178], [-7.596, 6.085, -3.178], [-4.557, 6.085, -3.178], [-10.634, 2.013, -2.462], [-7.596, 2.013, -2.462], [-4.557, 2.013, -2.462], [-1.519, 2.013, -2.462], [-10.634, 0.123, -1.775], [-7.596, 0.123, -1.775], [-4.557, 0.123, -1.775], [-1.519, 0.123, -1.775], [-12.153, 4.341, -1.445], [-9.115, 4.341, -1.445], [-6.076, 4.341, -1.445], [-3.038, 4.341, -1.445], [-10.634, 3.348, -1.156], [-7.596, 3.348, -1.156], [-4.557, 3.348, -1.156], [-1.519, 3.348, -1.156], [-12.153, 0.476, -0.616], [-9.115, 0.476, -0.616], [-6.076, 0.476, -0.616], [-3.038, 0.476, -0.616], [-10.634, 2.88, 0.616], [-7.596, 2.88, 0.616], [-4.557, 2.88, 0.616], [-1.519, 2.88, 0.616], [-12.153, 0.008, 1.156], [-9.115, 0.008, 1.156], [-6.076, 0.008, 1.156], [-3.038, 0.008, 1.156], [-12.153, 5.143, 1.445], [-9.115, 5.143, 1.445], [-6.076, 5.143, 1.445], [-3.038, 5.143, 1.445], [-12.153, 3.233, 1.775], [-9.115, 3.233, 1.775], [-6.076, 3.233, 1.775], [-3.038, 3.233, 1.775], [-12.153, 1.343, 2.462], [-9.115, 1.343, 2.462], [-6.076, 1.343, 2.462], [-3.038, 1.343, 2.462], [-10.634, 3.399, 3.178], [-7.596, 3.399, 3.178], [-4.557, 3.399, 3.178], [-1.519, 3.399, 3.178], [-10.634, 1.509, 3.866], [-7.596, 1.509, 3.866], [-4.557, 1.509, 3.866], [-1.519, 1.509, 3.866], [-12.153, 5.727, 4.196], [-9.115, 5.727, 4.196], [-6.076, 5.727, 4.196], [-3.038, 5.727, 4.196], [-10.634, 4.734, 4.484], [-7.596, 4.734, 4.484], [-4.557, 4.734, 4.484], [-1.519, 4.734, 4.484], [-12.154, 1.863, 5.08], [-9.118, 1.866, 5.06], [-6.077, 1.876, 5.044], [-3.03, 1.87, 5.081], [-10.656, 4.244, 6.268], [-7.598, 4.306, 6.275], [-4.54, 4.302, 6.287], [-1.518, 4.262, 6.298], [-6.098, 1.357, 6.768], [-9.13, 1.412, 6.811], [-3.0, 1.426, 6.84], [-12.136, 1.455, 6.847], [-7.62, 0.392, 7.165], [-4.537, 0.463, 7.206], [-10.645, 0.42, 7.247], [-1.488, 0.444, 7.268], [-6.08, 4.671, 7.368], [-9.136, 4.596, 7.386], [-3.024, 4.634, 7.413], [-12.146, 4.597, 7.419], [-6.09, 2.749, 8.045], [-9.102, 2.754, 8.126], [-12.161, 2.734, 8.254], [-3.029, 2.734, 8.252], [-10.669, 4.804, 8.818], [-7.514, 4.877, 8.83], [-4.492, 4.767, 8.836], [-1.558, 4.776, 8.896], [-4.63, 2.83, 9.322], [-7.566, 3.008, 9.468], [-10.656, 2.993, 9.707], [-1.482, 3.027, 9.776], [-7.542, 1.133, 9.856], [-0.054, 0.125, 9.947], [-9.031, 0.09, 9.962], [-4.533, 1.027, 10.022], [-10.617, 1.024, 10.074], [-1.638, 1.071, 10.088], [-4.628, 6.01, 10.144], [-6.09, 0.053, 10.146], [-9.014, 3.497, 10.589], [-5.952, 3.283, 10.62], [-12.121, 3.17, 10.96], [-2.811, 3.032, 11.394], [-10.289, 5.705, 11.722], [-1.79, 5.733, 11.73], [-4.509, 5.548, 11.944], [-7.707, 5.912, 11.993], [-1.805, 1.388, 12.443], [-5.192, 2.948, 12.526], [-8.841, 4.117, 12.558], [-9.71, 1.955, 12.591], [-12.146, 6.171, 12.684], [-7.804, 1.081, 13.234], [-2.662, 4.411, 13.274], [-6.074, 5.868, 13.482], [-11.426, 2.88, 13.594], [-6.985, 3.6, 14.476], [-3.508, 2.148, 14.515], [-10.391, 5.21, 14.625], [-0.167, 0.698, 14.644], [-5.791, 1.614, 15.026], [-12.706, 4.741, 15.066], [-2.367, 0.099, 15.076], [-9.215, 3.132, 15.17], [-10.151, 0.925, 16.23], [-1.413, 2.494, 16.183], [-4.817, 3.981, 16.095], [-8.199, 5.497, 16.144], [-7.452, 2.433, 17.121], [-10.917, 4.007, 17.125], [-2.164, 5.534, 17.137], [-4.055, 0.914, 17.08], [-8.464, 0.109, 18.2], [-11.885, 1.646, 18.217], [-3.156, 3.162, 18.175], [-6.56, 4.68, 18.169], [-9.641, 2.171, 18.75], [-13.046, 3.689, 18.745], [-4.316, 5.205, 18.702], [-6.217, 0.614, 18.72], [-12.144, 5.934, 19.844], [-1.88, 1.314, 19.788], [-5.282, 2.842, 19.801], [-8.745, 4.416, 19.802], [-8.0, 1.354, 20.77], [-11.383, 2.871, 20.818], [-2.634, 4.359, 20.732], [-6.046, 5.926, 20.687]]}, "structure_relaxed_in_r2scan": {"lattice_angstrom": [[-1.519, 6.128, 0.0], [-12.153, 0.0, 0.0], [-1.109, -2.626, 36.897]], "species": ["Si", "Si", "Si", "Si", "Si", "Si", "Si", "Si", "Zr", "Zr", "Zr", "Zr", "Zr", "O", "Zr", "Zr", "Zr", "O", "O", "O", "O", "O", "O", "O", "O", "Ga", "Ga", "O", "O", "O", "Ga", "Ga", "O", "Ga", "Ga", "Ga", "Ga", "O", "O", "O", "O", "O", "O", "O", "O", "Ga", "Ga", "Ga", "Ga", "O", "O", "O", "O", "Ga", "Ga", "Ga", "Ga", "O", "O", "O", "O", "O", "O", "O", "O", "Ga", "Ga", "Ga", "Ga", "O", "O", "O", "O", "Ga", "Ga", "Ga", "Ga", "O", "O", "O", "O", "O", "O", "O", "O", "Ga", "Ga", "Ga", "Ga", "O", "O", "O", "O", "Ga", "Ga", "Ga", "Ga", "O", "O", "O", "O", "O", "O", "O", "O", "Ga", "Ga", "Ga", "Ga", "O", "O", "O", "O", "Ga", "Ga", "Ga", "Ga", "O", "O", "O", "O", "O", "O", "O", "O", "Ga", "Ga", "Ga", "Ga", "O", "O", "O", "O", "Ga", "Ga", "Ga", "Ga", "O", "O", "O", "O", "O", "O", "O", "O", "Ga", "Ga", "Ga", "Ga", "O", "O", "O", "O", "Ga", "Ga", "Ga", "Ga", "O", "O", "O", "O", "O", "O", "O", "O", "Ga", "Ga", "Ga", "Ga", "O", "Ga", "Ga", "O", "O", "O", "Ga", "Ga", "O", "O", "O", "O", "O", "O", "O", "O", "Zr", "Zr", "Zr", "O", "Zr", "Zr", "Zr", "Zr", "Zr", "Si", "Si", "Si", "Si", "Si", "Si", "Si", "Si", "Zr", "Zr", "Zr", "Zr", "Zr", "Zr", "Zr", "Zr", "Si", "Si", "Si", "Si", "Si", "Si", "Si", "Si", "Zr", "Zr", "Zr", "Zr", "Zr", "Zr", "Zr", "Zr"], "cartesian_positions_angstrom": [[-4.398, 0.267, -15.167], [-11.246, 3.277, -15.091], [-2.456, 4.77, -15.059], [-7.802, 1.768, -15.052], [-1.291, 2.65, -14.622], [-4.744, 4.291, -14.604], [-10.064, 1.197, -14.507], [-8.126, 5.836, -14.522], [-2.204, 0.456, -13.536], [-9.068, 3.603, -13.533], [-12.52, 5.082, -13.27], [-5.821, 2.26, -13.217], [-2.992, 3.252, -12.688], [-3.964, 1.364, -12.539], [-6.37, 5.366, -12.574], [-8.323, 0.35, -12.566], [-11.742, 2.034, -12.525], [-7.447, 3.495, -11.997], [-10.655, 4.049, -11.95], [-4.868, 3.78, -11.747], [-1.247, 3.824, -11.717], [-10.969, 0.312, -11.427], [-1.671, 0.084, -10.929], [-7.733, 0.112, -10.571], [-6.221, 5.958, -10.561], [-7.583, 3.302, -10.153], [-10.581, 3.497, -10.171], [-12.042, 2.27, -10.106], [-3.048, 2.344, -10.039], [-9.157, 2.356, -9.961], [-4.635, 3.293, -9.997], [-1.45, 3.243, -9.973], [-6.121, 2.251, -9.789], [-12.245, 0.285, -9.935], [-3.078, 0.366, -9.691], [-6.126, 0.363, -9.47], [-9.054, 0.548, -9.296], [-1.489, 4.728, -8.903], [-10.698, 4.713, -8.816], [-7.682, 4.603, -8.798], [-4.556, 4.663, -8.781], [-10.613, 0.623, -8.185], [-1.551, 0.618, -8.222], [-4.583, 0.605, -8.1], [-7.591, 0.609, -8.013], [-3.057, 4.912, -7.434], [-12.176, 4.878, -7.428], [-6.067, 4.881, -7.397], [-9.117, 4.814, -7.375], [-12.192, 2.929, -7.223], [-3.033, 2.956, -7.183], [-9.135, 2.908, -7.124], [-6.063, 2.966, -7.081], [-1.542, 1.906, -6.854], [-10.679, 1.941, -6.837], [-4.544, 1.952, -6.811], [-7.581, 1.991, -6.759], [-1.528, 5.224, -6.281], [-10.654, 5.179, -6.266], [-7.599, 5.192, -6.255], [-4.549, 5.244, -6.247], [-10.644, 1.505, -5.051], [-7.597, 1.488, -5.011], [-4.555, 1.504, -5.033], [-1.52, 1.512, -5.054], [-1.519, 4.751, -4.484], [-10.634, 4.751, -4.484], [-7.596, 4.751, -4.484], [-4.557, 4.751, -4.484], [-12.153, 3.757, -4.196], [-9.115, 3.757, -4.196], [-6.076, 3.757, -4.196], [-3.038, 3.757, -4.196], [-12.153, 1.848, -3.866], [-9.115, 1.848, -3.866], [-6.076, 1.848, -3.866], [-3.038, 1.848, -3.866], [-1.519, 6.085, -3.178], [-10.634, 6.085, -3.178], [-7.596, 6.085, -3.178], [-4.557, 6.085, -3.178], [-10.634, 2.013, -2.462], [-7.596, 2.013, -2.462], [-4.557, 2.013, -2.462], [-1.519, 2.013, -2.462], [-10.634, 0.123, -1.775], [-7.596, 0.123, -1.775], [-4.557, 0.123, -1.775], [-1.519, 0.123, -1.775], [-12.153, 4.341, -1.445], [-9.115, 4.341, -1.445], [-6.076, 4.341, -1.445], [-3.038, 4.341, -1.445], [-10.634, 3.348, -1.156], [-7.596, 3.348, -1.156], [-4.557, 3.348, -1.156], [-1.519, 3.348, -1.156], [-12.153, 0.476, -0.616], [-9.115, 0.476, -0.616], [-6.076, 0.476, -0.616], [-3.038, 0.476, -0.616], [-10.634, 2.88, 0.616], [-7.596, 2.88, 0.616], [-4.557, 2.88, 0.616], [-1.519, 2.88, 0.616], [-12.153, 0.008, 1.156], [-9.115, 0.008, 1.156], [-6.076, 0.008, 1.156], [-3.038, 0.008, 1.156], [-12.153, 5.143, 1.445], [-9.115, 5.143, 1.445], [-6.076, 5.143, 1.445], [-3.038, 5.143, 1.445], [-12.153, 3.233, 1.775], [-9.115, 3.233, 1.775], [-6.076, 3.233, 1.775], [-3.038, 3.233, 1.775], [-12.153, 1.343, 2.462], [-9.115, 1.343, 2.462], [-6.076, 1.343, 2.462], [-3.038, 1.343, 2.462], [-10.634, 3.399, 3.178], [-7.596, 3.399, 3.178], [-4.557, 3.399, 3.178], [-1.519, 3.399, 3.178], [-10.634, 1.509, 3.866], [-7.596, 1.509, 3.866], [-4.557, 1.509, 3.866], [-1.519, 1.509, 3.866], [-12.153, 5.727, 4.196], [-9.115, 5.727, 4.196], [-6.076, 5.727, 4.196], [-3.038, 5.727, 4.196], [-10.634, 4.734, 4.484], [-7.596, 4.734, 4.484], [-4.557, 4.734, 4.484], [-1.519, 4.734, 4.484], [-12.152, 1.844, 5.054], [-9.117, 1.852, 5.033], [-6.075, 1.869, 5.011], [-3.027, 1.852, 5.05], [-10.641, 4.24, 6.248], [-7.59, 4.292, 6.255], [-4.537, 4.306, 6.265], [-1.508, 4.261, 6.281], [-6.09, 1.365, 6.758], [-9.126, 1.404, 6.812], [-2.991, 1.415, 6.836], [-12.128, 1.45, 6.854], [-7.607, 0.389, 7.082], [-4.535, 0.448, 7.123], [-10.638, 0.4, 7.184], [-1.478, 0.427, 7.222], [-6.072, 4.671, 7.375], [-9.122, 4.602, 7.397], [-3.013, 4.606, 7.427], [-12.132, 4.572, 7.435], [-6.078, 2.747, 8.013], [-9.087, 2.75, 8.102], [-12.117, 2.737, 8.223], [-3.055, 2.734, 8.183], [-10.629, 4.82, 8.782], [-7.503, 4.881, 8.798], [-4.488, 4.772, 8.815], [-1.544, 4.756, 8.904], [-4.612, 2.808, 9.293], [-7.537, 2.993, 9.471], [-10.583, 2.99, 9.692], [-1.414, 3.07, 9.934], [-7.54, 1.105, 9.79], [-0.057, 0.112, 9.974], [-9.026, 0.062, 9.998], [-4.505, 1.001, 9.961], [-10.612, 1.01, 10.04], [-1.618, 1.085, 10.105], [-4.6, 5.988, 10.17], [-6.079, 0.054, 10.153], [-8.959, 3.527, 10.562], [-5.929, 3.244, 10.572], [-11.989, 3.271, 10.93], [-2.685, 3.041, 11.432], [-10.308, 5.701, 11.748], [-1.779, 5.664, 11.72], [-4.519, 5.437, 11.949], [-7.727, 5.987, 11.997], [-1.908, 1.318, 12.523], [-5.329, 3.004, 12.566], [-8.8, 4.116, 12.576], [-9.688, 1.989, 12.54], [-12.182, 6.23, 12.689], [-7.832, 1.094, 13.216], [-2.651, 4.399, 13.273], [-6.103, 5.879, 13.533], [-11.446, 2.899, 13.537], [-7.042, 3.645, 14.523], [-3.585, 2.156, 14.507], [-10.424, 5.191, 14.604], [-0.205, 0.704, 14.624], [-5.848, 1.586, 15.052], [-12.711, 4.712, 15.06], [-2.403, 0.076, 15.091], [-9.249, 3.086, 15.168], [-10.194, 0.915, 16.211], [-1.461, 2.478, 16.16], [-4.874, 3.978, 16.112], [-8.264, 5.488, 16.176], [-7.496, 2.437, 17.149], [-10.95, 4.01, 17.117], [-2.194, 5.529, 17.127], [-4.089, 0.909, 17.09], [-8.507, 0.107, 18.195], [-11.934, 1.64, 18.191], [-3.189, 3.157, 18.161], [-6.58, 4.678, 18.179], [-9.692, 2.176, 18.718], [-13.084, 3.698, 18.736], [-4.338, 5.214, 18.706], [-6.246, 0.62, 18.702], [-12.185, 5.946, 19.807], [-1.926, 1.325, 19.769], [-5.323, 2.844, 19.78], [-8.777, 4.417, 19.749], [-8.01, 1.366, 20.722], [-11.4, 2.876, 20.784], [-2.662, 4.377, 20.738], [-6.08, 5.939, 20.686]]}}], "notes_on_the_results": {"notes": ["in cell 1 one or more of the contact's atoms have at least four O neighbours, as in their oxide, which the mixed layer's thickness can miss; the barrier is that of this reacted interface", "in cell 1 the two interfaces together hold much more O than the semiconductor's formula gives, as the search could add and remove atoms; a real contact with less O to draw on could have another barrier", "at electron barriers under 0.31 eV the Fermi level is inside r²SCAN's own conduction band, whose electrons may hold the barrier up", "a negative interface energy may mean that the two crystals gain by reacting, or may come from where a free chemical potential was put in its range. The barrier is that of the arrangements found, and another search could give a different one", "the search could add or remove atoms at the chemical potentials given, as if from a reservoir, and the interface energy includes what that gained; had the two crystals been their only source, with pure elements left over, the same cells would give 1.18 J/m², or less if those elements reacted in turn", "the valence edge is the highest level on the k-mesh, without spin–orbit coupling, so the gap and the hole barrier may be a little over this method's converged values"]}, "run_times": ["structure search with the learned potential PET-MAD (226 atoms): 915 s on 16 vCPUs (AMD EPYC).", "r²SCAN relaxation (226 atoms): 234 s on 16 vCPUs (AMD EPYC).", "r²SCAN single point (226 atoms): 1,044 s on 16 vCPUs (AMD EPYC)."]}